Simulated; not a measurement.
{"formula": "Mg2ZnIn", "space_group": "P4/mmm", "property": "orbital make-up of the electronic states", "method": {"name": "r²SCAN, with Löwdin's projections of the states", "program": "our DFT code", "known_error": "In our tests on 61 crystals, our DFT code and VASP agreed within 0.05 eV on a centre and 1 point on a share nine times in ten, but another choice of orbitals often changes a share by 10 to 60% of itself, and typically moves a centre by 0.1 eV, or by 0.3 for an early metal's d and 0.7 for a metal's p."}, "notes": ["Our DFT code projects the states on free atoms' orbitals, made orthogonal by Löwdin's method, and our own script averages over energy, so counts and shares are approximate.", "A shell's centre is the mean energy of the middle 80% of its filled states, over all its element's atoms, and its marks are the means around their 10% and 90% points. Its count includes its share of the bonds, so a formally empty shell has one too.", "In our tests against measurement (in arXiv:1505.05245 and arXiv:2007.11150), r²SCAN put the d states of Zn and Cd 1.6 to 3.2 eV too high.", "Energies are from the Fermi level, and states are counted down to −17 eV. A shell may have gaps between its marks, so its centre is a mean and needn't be a level. Weight in a distant band can pull a mark far out, and the centre too.", "Densities of states are of both spins, and are converged to about 5%, except beside narrow peaks and in dips. Those at the Fermi level are averaged over about 0.1 eV, so beside a steep edge they take in its tail.", "These states are calculated without spin–orbit coupling, which would split In 5p."], "caution": "Some of these results are doubtful; see the notes after them.", "structure": {"cell": {"a": 4.35, "c": 4.239}, "sites": [["Mg", "2e", 0, 0.5, 0.5], ["Zn", "1a", 0, 0, 0], ["In", "1c", 0.5, 0.5, 0]], "relaxed_in": "r²SCAN", "starting_structure": "a calculated one from the Alexandria database"}, "values": {"filled_shells": {"Zn 3d": {"electrons_per_atom": 10.0, "centre_eV": -7.53, "lower_mark_eV": -7.6, "upper_mark_eV": -7.4}, "In 5s": {"electrons_per_atom": 1.7, "centre_eV": -5.73, "lower_mark_eV": -8.3, "upper_mark_eV": -1.9}, "In 5p": {"electrons_per_atom": 3.5, "centre_eV": -2.86, "lower_mark_eV": -6.3, "upper_mark_eV": -0.6}}, "states_at_the_fermi_level_per_eV_per_atom": 0.34, "mean_states_per_eV_per_atom_in_ranges_from_the_fermi_level": {"−1.5 to 0 eV": 0.35, "−0.3 to 0 eV": 0.33, "0 to 0.3 eV": 0.33, "0 to 1.5 eV": 0.34}, "shares_at_the_fermi_level_percent": {"In 5p": 40, "In 5s": 5, "Zn 3d": 1, "the rest": 54}, "states_at_the_fermi_level_per_eV_per_atom_of_its_element": {"Zn 3d": 0.008, "In 5s": 0.067, "In 5p": 0.54}}, "ground_state": {"method": "r²SCAN", "program": "our DFT code", "energy_above_hull_meV_per_atom": 69, "magnetic_order": "none"}, "notes_on_the_results": {"notes": ["Within 1.5 eV of the Fermi level the density of states, per eV and atom and averaged over about 0.1 eV, is highest (0.36) at −1.25 eV. Within 1.5 eV of the Fermi level it is lowest (0.31) at +1.15 eV.", "The rest of the states lies in shells that aren't named, such as most elements' outer s, or in no orbital, as between the atoms. At the Fermi level it is so large that the named shells are a poor description. Most metals' empty p shells aren't projected on, so their neighbours' counts and shares take in part of that weight.", "The remaining notes are on the crystal's structure and ground state.", "Another structure of this formula, one from Alexandria in space group P4/mmm too but with its atoms arranged differently, lies 14 meV per atom below the crystal."]}, "run_times": {"this_property": ["Our DFT code, r²SCAN single point with density of states (4 atoms, 576 k-points, 3,600-point k-mesh for the density of states): 14 s on 4 vCPUs (AMD EPYC)."]}}